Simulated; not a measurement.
{"formula": "RbLaMo2O8", "space_group": "P4/nnc", "property": "infrared spectrum", "method": {"name": "r²SCAN, from the harmonic vibrations at Γ and the Born charges", "program": "our DFT code", "known_error": "In our tests of r²SCAN on 200 measured infrared and Raman lines of 41 crystals, half of the frequencies were within 1.6% and nine in ten within 7%, soft ones worst, but no intensity was compared with a measurement."}, "notes": ["By symmetry, the optical modes are 3A1g + 4B1g + 4B2g + 10Eg, seen in Raman spectra alone; 5A2u + 9Eu, seen in infrared spectra alone; and 4A1u + 5A2g + 3B1u + 3B2u, seen in neither.", "Only a few kinds of bond are examined in naming a mode's motion, so it may also stretch others.", "The lines are at their harmonic, transverse frequencies. Stability away from Γ wasn't calculated. Intensities are areas, averaged over directions and for a mole of the formula as it's written. A relative one has the largest as 100, and is null where symmetry forbids the line. Brackets give the direction of the field that is absorbed. Only the main shares of the kinetic energy are given.", "The remaining notes are on the crystal's structure and ground state.", "In a wide-gap oxide of Ti, V, Nb, Ta, Mo or W, the gap in r²SCAN is typically 0 to 15% below the measured edge of absorption, by our tests."], "caution": "Some of these results are doubtful; see the notes after them.", "values": {"infrared_active_lines": 14, "strongest_line_cm-1": 790, "its_intensity_km_per_mol": 2979, "total_intensity_km_per_mol": 9309, "highest_polar_longitudinal_frequency_cm-1": 927, "lines": [{"frequency_cm-1": 58, "symmetry": "A2g", "relative_intensity": null, "raman_active": false, "kinetic_energy": "Rb 92%"}, {"frequency_cm-1": 67, "symmetry": "A2u (∥ c)", "relative_intensity": 0, "raman_active": false, "kinetic_energy": "Rb 84%"}, {"frequency_cm-1": 73, "symmetry": "Eg", "relative_intensity": null, "raman_active": true, "kinetic_energy": "Rb 95%"}, {"frequency_cm-1": 80, "symmetry": "Eg", "relative_intensity": null, "raman_active": true, "kinetic_energy": "La 45%, Mo 31%, O 24%"}, {"frequency_cm-1": 82, "symmetry": "Eu (⊥ c)", "relative_intensity": 2, "raman_active": false, "kinetic_energy": "Rb 39%, O 34%, Mo 26%"}, {"frequency_cm-1": 85, "symmetry": "Eu (⊥ c)", "relative_intensity": 0, "raman_active": false, "kinetic_energy": "Rb 45%, O 27%, Mo 24%"}, {"frequency_cm-1": 118, "symmetry": "Eg", "relative_intensity": null, "raman_active": true, "kinetic_energy": "Mo 67%, O 29%", "motion": "shifts MoO₄ groups"}, {"frequency_cm-1": 125, "symmetry": "B1g", "relative_intensity": null, "raman_active": true, "kinetic_energy": "Mo 63%, O 37%", "motion": "shifts MoO₄ groups"}, {"frequency_cm-1": 131, "symmetry": "B2g", "relative_intensity": null, "raman_active": true, "kinetic_energy": "Mo 62%, O 38%", "motion": "shifts MoO₄ groups"}, {"frequency_cm-1": 134, "symmetry": "Eu (⊥ c)", "relative_intensity": 0, "raman_active": false, "kinetic_energy": "O 78%, Mo 18%", "motion": "turns MoO₄ groups"}, {"frequency_cm-1": 134, "symmetry": "A1u", "relative_intensity": null, "raman_active": false, "kinetic_energy": "Mo 66%, O 34%", "motion": "shifts MoO₄ groups"}, {"frequency_cm-1": 139, "symmetry": "A2g", "relative_intensity": null, "raman_active": false, "kinetic_energy": "La 67%, O 26%"}, {"frequency_cm-1": 142, "symmetry": "A2u (∥ c)", "relative_intensity": 13, "raman_active": false, "kinetic_energy": "La 68%, Mo 18%"}, {"frequency_cm-1": 143, "symmetry": "Eg", "relative_intensity": null, "raman_active": true, "kinetic_energy": "La 40%, Mo 36%, O 20%"}, {"frequency_cm-1": 145, "symmetry": "Eu (⊥ c)", "relative_intensity": 15, "raman_active": false, "kinetic_energy": "La 53%, O 32%"}, {"frequency_cm-1": 170, "symmetry": "Eu (⊥ c)", "relative_intensity": 3, "raman_active": false, "kinetic_energy": "O 79%", "motion": "turns MoO₄ groups"}, {"frequency_cm-1": 181, "symmetry": "Eg", "relative_intensity": null, "raman_active": true, "kinetic_energy": "O 91%", "motion": "turns MoO₄ groups"}, {"frequency_cm-1": 185, "symmetry": "B2u", "relative_intensity": null, "raman_active": false, "kinetic_energy": "O 100%", "motion": "turns MoO₄ groups"}, {"frequency_cm-1": 189, "symmetry": "B1u", "relative_intensity": null, "raman_active": false, "kinetic_energy": "O 100%", "motion": "turns MoO₄ groups"}, {"frequency_cm-1": 202, "symmetry": "Eg", "relative_intensity": null, "raman_active": true, "kinetic_energy": "O 94%", "motion": "turns MoO₄ groups"}, {"frequency_cm-1": 203, "symmetry": "A2g", "relative_intensity": null, "raman_active": false, "kinetic_energy": "O 76%, La 24%", "motion": "turns MoO₄ groups"}, {"frequency_cm-1": 251, "symmetry": "A1g", "relative_intensity": null, "raman_active": true, "kinetic_energy": "O 100%", "motion": "turns MoO₄ groups"}, {"frequency_cm-1": 278, "symmetry": "A2u (∥ c)", "relative_intensity": 3, "raman_active": false, "kinetic_energy": "O 88%", "motion": "bends MoO₄ groups"}, {"frequency_cm-1": 294, "symmetry": "B2u", "relative_intensity": null, "raman_active": false, "kinetic_energy": "O 100%", "motion": "bends MoO₄ groups"}, {"frequency_cm-1": 301, "symmetry": "A1u", "relative_intensity": null, "raman_active": false, "kinetic_energy": "O 95%", "motion": "bends MoO₄ groups"}, {"frequency_cm-1": 306, "symmetry": "B2g", "relative_intensity": null, "raman_active": true, "kinetic_energy": "O 92%", "motion": "bends MoO₄ groups"}, {"frequency_cm-1": 315, "symmetry": "B1g", "relative_intensity": null, "raman_active": true, "kinetic_energy": "O 92%", "motion": "bends MoO₄ groups"}, {"frequency_cm-1": 324, "symmetry": "Eu (⊥ c)", "relative_intensity": 13, "raman_active": false, "kinetic_energy": "O 83%, Mo 16%", "motion": "bends MoO₄ groups"}, {"frequency_cm-1": 329, "symmetry": "B1u", "relative_intensity": null, "raman_active": false, "kinetic_energy": "O 100%", "motion": "bends MoO₄ groups"}, {"frequency_cm-1": 332, "symmetry": "Eg", "relative_intensity": null, "raman_active": true, "kinetic_energy": "O 94%", "motion": "bends MoO₄ groups"}, {"frequency_cm-1": 336, "symmetry": "Eu (⊥ c)", "relative_intensity": 3, "raman_active": false, "kinetic_energy": "O 83%, Mo 16%", "motion": "bends MoO₄ groups"}, {"frequency_cm-1": 343, "symmetry": "Eg", "relative_intensity": null, "raman_active": true, "kinetic_energy": "O 94%", "motion": "bends MoO₄ groups"}, {"frequency_cm-1": 350, "symmetry": "A2u (∥ c)", "relative_intensity": 0, "raman_active": false, "kinetic_energy": "O 92%", "motion": "bends MoO₄ groups"}, {"frequency_cm-1": 363, "symmetry": "A2g", "relative_intensity": null, "raman_active": false, "kinetic_energy": "O 96%", "motion": "bends MoO₄ groups"}, {"frequency_cm-1": 370, "symmetry": "B2g", "relative_intensity": null, "raman_active": true, "kinetic_energy": "O 91%", "motion": "bends MoO₄ groups"}, {"frequency_cm-1": 372, "symmetry": "A1g", "relative_intensity": null, "raman_active": true, "kinetic_energy": "O 100%", "motion": "bends MoO₄ groups"}, {"frequency_cm-1": 391, "symmetry": "B1g", "relative_intensity": null, "raman_active": true, "kinetic_energy": "O 94%", "motion": "bends MoO₄ groups"}, {"frequency_cm-1": 392, "symmetry": "A1u", "relative_intensity": null, "raman_active": false, "kinetic_energy": "O 91%", "motion": "bends MoO₄ groups"}, {"frequency_cm-1": 790, "symmetry": "Eu (⊥ c)", "relative_intensity": 100, "raman_active": false, "kinetic_energy": "O 79%, Mo 21%", "motion": "stretches Mo–O antisymmetrically"}, {"frequency_cm-1": 793, "symmetry": "B2g", "relative_intensity": null, "raman_active": true, "kinetic_energy": "O 79%, Mo 21%", "motion": "stretches Mo–O antisymmetrically"}, {"frequency_cm-1": 797, "symmetry": "B1g", "relative_intensity": null, "raman_active": true, "kinetic_energy": "O 77%, Mo 23%", "motion": "stretches Mo–O antisymmetrically"}, {"frequency_cm-1": 805, "symmetry": "A2u (∥ c)", "relative_intensity": 93, "raman_active": false, "kinetic_energy": "O 76%, Mo 24%", "motion": "stretches Mo–O antisymmetrically"}, {"frequency_cm-1": 807, "symmetry": "Eu (⊥ c)", "relative_intensity": 65, "raman_active": false, "kinetic_energy": "O 80%, Mo 20%", "motion": "stretches Mo–O antisymmetrically"}, {"frequency_cm-1": 813, "symmetry": "Eg", "relative_intensity": null, "raman_active": true, "kinetic_energy": "O 77%, Mo 23%", "motion": "stretches Mo–O antisymmetrically"}, {"frequency_cm-1": 835, "symmetry": "Eg", "relative_intensity": null, "raman_active": true, "kinetic_energy": "O 77%, Mo 23%", "motion": "stretches Mo–O antisymmetrically"}, {"frequency_cm-1": 914, "symmetry": "A2g", "relative_intensity": null, "raman_active": false, "kinetic_energy": "O 100%", "motion": "stretches Mo–O symmetrically"}, {"frequency_cm-1": 914, "symmetry": "B1u", "relative_intensity": null, "raman_active": false, "kinetic_energy": "O 100%", "motion": "stretches Mo–O symmetrically"}, {"frequency_cm-1": 917, "symmetry": "B2u", "relative_intensity": null, "raman_active": false, "kinetic_energy": "O 100%", "motion": "stretches Mo–O symmetrically"}, {"frequency_cm-1": 922, "symmetry": "A1g", "relative_intensity": null, "raman_active": true, "kinetic_energy": "O 100%", "motion": "stretches Mo–O symmetrically"}, {"frequency_cm-1": 937, "symmetry": "A1u", "relative_intensity": null, "raman_active": false, "kinetic_energy": "O 81%, Mo 19%", "motion": "stretches Mo–O antisymmetrically"}]}, "structure": {"origin_choice": 2, "cell": {"a": 6.376, "c": 9.695}, "sites": [["Rb", "2a", 0.25, 0.25, 0.25], ["La", "2b", 0.25, 0.25, 0.75], ["Mo", "4d", 0.25, 0.75, 0], ["O", "16k", 0.0597, 0.6346, 0.1091]], "relaxed_in": "r²SCAN", "starting_structure": "a calculated one from the Materials Project"}, "ground_state": {"method": "r²SCAN", "program": "our DFT code", "energy_above_hull_meV_per_atom": 0, "magnetic_order": "none"}, "notes_on_the_results": {"notes": ["The second strongest line, at 805 cm⁻¹, is 93% as strong as the strongest, so a small error could make them change places.", "The Born charges, as means over directions and each element's atoms, are 1.29 for Rb, 5.07 for La, 4.21 for Mo and −1.85 for O. A line's dipole needn't follow from the mean Born charges, since their principal values run from −3.74 to −0.77 for O.", "The remaining notes are on the crystal's structure and ground state.", "An estimate puts this formula's other structure higher. It rests on a stored DFT result in VASP's r²SCAN, shifted by a fit to the scale of our DFT code's r²SCAN. Only the shift depends on a structure that a learned potential relaxed."]}, "run_times": {"this_property": ["Our DFT code, r²SCAN DFPT Γ-point phonons, permittivity and Born charges with their ground state (24 atoms, 36 k-points, further k-points of its own for the field's response): 68 s on 16 vCPUs (Intel Xeon)."]}}